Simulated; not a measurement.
{"material": "amorphous SiO₂/largely crystalline HfO₂ with an oxide layer of 50% In and 50% Nb", "family": "dipole layers between amorphous silica and largely crystalline hafnia", "design": {"dopant": "Nb", "codopant": "In", "share": 50}, "added_cations_1e14_per_cm2": {"In": 3.63, "Nb": 3.63}, "method": "Learned potentials made this structure. NEP89 quenched the two films, and PET-MAD relaxed them, and then, with every mass set to 25 u, melted the middle of the stack at 5000 K, held it at 3200 K for 4.5 ps, cooled it to 1400 K in 9 ps and then to 100 K, and relaxed it. r²SCAN at 500 eV (PAW, Γ point, dipole correction) then relaxed it for up to 12 steps, towards 0.12 eV/Å. Atoms tagged 0 stayed where the potentials put them, and those tagged 2 moved as one body. The undoped stacks' and crystalline oxides' values were calculated beforehand in the DFT code, with the same PAW files. A threshold shift is the vacuum step of a blank, which is the same stack with a layer of HfO₂, less this stack's.", "check_against_measurements": "This method missed its check: for six elements, differences between mean shifts were 0.32 V off, where 0.25 was allowed and predicting no change gives 0.44. That supports a large change's direction, and not its size. The other quantities are unchecked. No measured shift was compared for In. No measured shift was compared for Nb.", "limits": "There is no silicon channel, gate metal or fixed charge, and the layer was put at the interface by hand. The potentials have no explicit long-range electrostatics. PET-MAD's energies favour large dipoles more than r²SCAN's do, so it probably exaggerates differences between layers. The slab's free faces can set its gap. The melt's height is fixed by an assumed volume for each oxide, which the added thickness mostly repeats.", "note": "This is one small glass. Its step scatters from glass to glass by 0.6 to 1.2 V, depending on the layer, so only the mean of many is a prediction. A state's shares are as the DFT code divides it among the atoms, and another division would give other shares.", "zero_of_the_shifts": "The blank only adds HfO₂ to HfO₂, which should shift nothing, yet its vacuum step lies 0.26 ± 0.05 V from that of the stack with no layer, for an unknown cause. So the zero of these shifts is unsure by about that much, and those from the blank were mostly more negative than the measured ones. This layer's mean shift is negative from the blank and positive from the stack with no layer, so the calculation doesn't show which way it moves a threshold.", "threshold_shift_of_all_cells_V": {"mean": -0.036, "standard_error": 0.068, "cells": 126, "mean_from_the_stack_with_no_layer": 0.229}, "r2SCAN": {"vacuum_step_hafnia_less_silica_eV": -1.964, "slab_gap_eV": 3.125, "highest_filled_state_shares": {"O": 0.96, "Si": 0.03, "Hf": 0.0, "Nb": 0.0, "In": 0.01}, "lowest_empty_state_shares": {"O": 0.35, "Si": 0.01, "Hf": 0.06, "Nb": 0.55, "In": 0.05}, "threshold_shift_V": 0.142, "largest_force_left_eV_per_angstrom": 0.102, "dopants": {"In": {"effective_coordination_number": 3.97, "oxygen_bond_angstrom": 2.065, "share_of_its_oxygens_on_Si": 0.6, "share_of_its_oxygens_on_Hf": 0.33}, "Nb": {"effective_coordination_number": 4.67, "oxygen_bond_angstrom": 1.919, "share_of_its_oxygens_on_Si": 0.11, "share_of_its_oxygens_on_Hf": 0.67}}, "Si_O_Si_bridges": 42, "oxygens_on_one_Si": 12, "O_O_bonds": 0}, "structure_from_the_learned_potentials": {"cell_angstrom": [10.5, 10.5, 29.0], "elements": "O O Si O O O O O O Si Si Si Si O O Si O Si O O O Si Si O O Si O O Si O O O O Si O Si Si O O Si O O O O O O O O Si O O O Si O O O O Si Si Si Si O Si Si O O O O O Si O O Hf O O Hf O Hf Hf O O O Hf Hf O O Hf O Hf O Hf O O O Hf O Hf O O O O O Hf O O O O O O O O O O O O O O O O Hf O O Hf Hf O O O Hf O O Hf Hf O O O Hf O O Hf Hf O Hf Hf Hf Nb O O In O O O O O Nb O O O O O O In O In O Nb In Nb O", "tags": "110010010100100011101110111010101001111001101001011001010110000100111010212121212121211122222212111112212222111211112111111211222211222212212122111111111111111111111111", "positions_angstrom": [[1.285, 1.193, 14.686], [4.311, 8.622, 9.673], [0.344, 5.976, 5.988], [9.718, 9.804, 5.177], [10.457, 2.285, 12.568], [4.152, 6.838, 7.675], [7.251, 0.693, 5.061], [9.23, 3.818, 10.75], [0.529, 8.757, 7.295], [8.529, 10.181, 10.381], [0.458, 9.596, 8.667], [3.5, 6.407, 6.248], [7.443, 4.127, 14.977], [6.832, 5.11, 6.538], [0.654, 3.058, 7.72], [5.507, 4.121, 6.407], [7.127, 10.306, 9.523], [8.8, 6.214, 13.093], [7.987, 5.498, 8.988], [6.113, 8.684, 7.681], [3.023, 2.04, 8.064], [3.905, 3.24, 8.813], [8.993, 5.379, 10.279], [4.323, 5.068, 5.791], [8.28, 9.477, 11.776], [2.94, 1.82, 11.038], [6.554, 2.863, 14.464], [5.189, 3.599, 7.915], [1.466, 1.953, 8.53], [5.562, 2.706, 5.535], [6.357, 5.141, 15.673], [8.28, 10.356, 7.264], [4.162, 2.652, 10.34], [6.818, 10.139, 7.948], [4.544, 0.043, 5.145], [1.258, 2.315, 13.534], [1.31, 5.278, 13.48], [8.692, 3.621, 15.913], [9.614, 9.322, 9.507], [5.759, 1.071, 5.698], [3.595, 9.379, 7.295], [2.662, 8.27, 11.699], [7.83, 2.289, 12.354], [9.48, 6.137, 6.918], [2.299, 5.312, 12.191], [8.721, 3.647, 7.268], [3.735, 7.748, 5.286], [1.727, 9.113, 9.51], [0.486, 8.895, 5.661], [9.217, 1.171, 10.489], [8.36, 6.249, 11.518], [1.92, 6.02, 6.466], [4.563, 8.34, 8.099], [7.999, 4.971, 13.742], [1.916, 9.595, 5.216], [3.03, 4.584, 8.951], [0.292, 7.362, 5.092], [3.005, 9.205, 10.462], [7.121, 1.578, 13.615], [8.717, 0.44, 5.793], [3.476, 9.358, 5.667], [0.119, 4.393, 5.509], [10.071, 3.192, 6.504], [9.203, 2.396, 11.535], [9.642, 1.796, 5.791], [0.574, 0.648, 8.291], [3.222, 0.252, 10.882], [1.584, 2.311, 10.153], [3.09, 5.758, 16.457], [8.234, 5.179, 7.405], [7.038, 8.72, 15.639], [5.866, 0.78, 7.294], [6.563, 5.907, 22.412], [10.347, 5.757, 13.053], [4.814, 7.02, 22.121], [9.856, 3.521, 17.531], [6.562, 4.534, 23.884], [4.472, 3.726, 20.02], [1.315, 3.243, 23.512], [6.537, 6.01, 20.294], [3.065, 4.534, 23.883], [2.828, 0.549, 20.364], [8.314, 8.494, 23.508], [4.935, 9.077, 16.243], [1.316, 9.749, 21.926], [10.485, 3.261, 19.674], [8.223, 3.127, 20.024], [10.15, 5.868, 20.371], [3.063, 5.907, 22.41], [3.063, 9.784, 23.884], [10.064, 0.66, 22.408], [10.064, 4.537, 23.885], [3.064, 2.093, 23.939], [6.564, 7.343, 23.937], [1.43, 8.749, 19.857], [1.315, 4.498, 21.928], [8.419, 6.649, 19.57], [8.472, 4.641, 18.754], [4.489, 1.73, 18.808], [6.378, 2.611, 17.122], [3.229, 5.595, 20.292], [8.312, 4.498, 21.93], [8.314, 3.243, 23.512], [1.34, 10.113, 18.476], [10.064, 2.095, 23.936], [3.063, 7.343, 23.935], [4.814, 1.772, 22.122], [10.064, 7.346, 23.936], [0.826, 4.864, 17.672], [10.042, 0.631, 20.319], [10.192, 9.541, 15.967], [8.312, 9.748, 21.924], [6.629, 0.412, 20.303], [8.358, 9.819, 17.666], [8.39, 7.146, 17.648], [3.552, 8.449, 19.954], [8.313, 7.023, 22.121], [8.23, 0.809, 14.583], [2.52, 3.187, 19.653], [1.39, 0.103, 16.362], [7.042, 8.28, 19.717], [6.345, 3.102, 20.277], [1.188, 1.573, 19.44], [6.563, 0.658, 22.412], [3.993, 3.386, 16.205], [10.314, 6.903, 16.016], [10.063, 9.786, 23.878], [1.315, 8.494, 23.508], [4.813, 9.745, 21.927], [1.315, 1.775, 22.121], [8.377, 9.878, 19.661], [1.343, 4.967, 19.651], [4.815, 4.496, 21.927], [6.565, 2.093, 23.938], [6.564, 9.784, 23.883], [4.814, 8.491, 23.511], [6.067, 0.436, 13.223], [8.314, 1.774, 22.121], [3.063, 0.658, 22.413], [5.198, 7.346, 19.284], [1.313, 7.023, 22.12], [4.696, 10.397, 19.828], [10.063, 5.909, 22.413], [4.815, 3.242, 23.51], [1.523, 6.847, 16.672], [1.496, 7.106, 18.649], [8.615, 1.983, 18.398], [7.832, 1.082, 16.602], [8.536, 7.571, 13.969], [5.023, 4.873, 18.517], [3.464, 0.26, 16.452], [5.862, 0.38, 16.144], [0.746, 1.864, 17.437], [4.791, 5.104, 16.708], [10.454, 5.915, 9.839], [2.581, 2.182, 12.561], [9.8, 8.405, 19.855], [2.276, 8.505, 16.295], [1.907, 6.446, 14.451], [5.11, 7.111, 17.279], [1.643, 5.006, 10.282], [4.752, 8.302, 14.413], [3.242, 7.558, 13.403], [1.301, 3.821, 14.201], [4.756, 1.816, 16.919], [7.288, 9.288, 13.521], [8.802, 8.276, 16.234], [5.199, 9.33, 18.298]]}, "structure_after_r2SCAN": {"cell_angstrom": [10.5, 10.5, 29.0], "elements": "O O Si O O O O O O Si Si Si Si O O Si O Si O O O Si Si O O Si O O Si O O O O Si O Si Si O O Si O O O O O O O O Si O O O Si O O O O Si Si Si Si O Si Si O O O O O Si O O Hf O O Hf O Hf Hf O O O Hf Hf O O Hf O Hf O Hf O O O Hf O Hf O O O O O Hf O O O O O O O O O O O O O O O O Hf O O Hf Hf O O O Hf O O Hf Hf O O O Hf O O Hf Hf O Hf Hf Hf Nb O O In O O O O O Nb O O O O O O In O In O Nb In Nb O", "tags": "110010010100100011101110111010101001111001101001011001010110000100111010212121212121211122222212111112212222111211112111111211222211222212212122111111111111111111111111", "positions_angstrom": [[1.133, 1.056, 14.619], [4.303, 8.611, 9.673], [0.344, 5.976, 5.988], [9.718, 9.804, 5.177], [10.378, 2.212, 12.505], [4.152, 6.838, 7.675], [7.251, 0.693, 5.061], [9.176, 3.815, 10.734], [0.529, 8.757, 7.295], [8.535, 10.185, 10.337], [0.458, 9.596, 8.667], [3.5, 6.407, 6.248], [7.209, 4.057, 14.895], [6.832, 5.11, 6.538], [0.654, 3.058, 7.72], [5.507, 4.121, 6.407], [7.111, 10.282, 9.526], [8.651, 6.141, 13.059], [7.971, 5.501, 8.976], [6.113, 8.684, 7.681], [3.021, 2.067, 8.079], [3.915, 3.25, 8.839], [8.946, 5.373, 10.277], [4.323, 5.068, 5.791], [8.381, 9.521, 11.765], [2.916, 1.8, 11.04], [6.351, 2.802, 14.313], [5.189, 3.599, 7.915], [1.461, 1.955, 8.534], [5.562, 2.706, 5.535], [6.111, 5.052, 15.583], [8.28, 10.356, 7.264], [4.145, 2.647, 10.368], [6.818, 10.139, 7.948], [4.544, 0.043, 5.145], [1.156, 2.199, 13.495], [1.11, 5.153, 13.524], [8.429, 3.522, 15.851], [9.605, 9.309, 9.476], [5.759, 1.071, 5.698], [3.595, 9.379, 7.295], [2.66, 8.264, 11.705], [7.756, 2.252, 12.28], [9.48, 6.137, 6.918], [2.194, 5.333, 12.28], [8.721, 3.647, 7.268], [3.735, 7.748, 5.286], [1.719, 9.096, 9.508], [0.486, 8.895, 5.661], [9.18, 1.192, 10.387], [8.246, 6.231, 11.485], [1.92, 6.02, 6.466], [4.563, 8.34, 8.099], [7.79, 4.94, 13.697], [1.916, 9.595, 5.216], [3.068, 4.614, 9.021], [0.292, 7.362, 5.092], [2.997, 9.186, 10.463], [6.976, 1.532, 13.494], [8.717, 0.44, 5.793], [3.476, 9.358, 5.667], [0.119, 4.393, 5.509], [10.071, 3.192, 6.504], [9.135, 2.374, 11.474], [9.642, 1.796, 5.791], [0.574, 0.648, 8.291], [3.202, 0.241, 10.858], [1.569, 2.315, 10.156], [2.926, 5.704, 16.483], [8.234, 5.179, 7.405], [6.829, 8.632, 15.482], [5.866, 0.78, 7.294], [6.293, 5.765, 22.355], [10.164, 5.567, 13.01], [4.544, 6.878, 22.064], [9.606, 3.392, 17.471], [6.292, 4.392, 23.827], [4.201, 3.584, 19.953], [1.046, 3.101, 23.455], [6.283, 5.875, 20.242], [2.795, 4.392, 23.826], [2.566, 0.422, 20.311], [8.044, 8.351, 23.45], [4.847, 8.906, 16.174], [1.047, 9.606, 21.868], [10.214, 3.131, 19.591], [7.942, 3.011, 19.961], [9.883, 5.728, 20.318], [2.793, 5.765, 22.352], [2.794, 9.642, 23.827], [9.794, 0.518, 22.351], [9.794, 4.394, 23.827], [2.794, 1.951, 23.881], [6.294, 7.201, 23.88], [1.178, 8.6, 19.799], [1.046, 4.356, 21.871], [8.163, 6.524, 19.506], [8.206, 4.522, 18.699], [4.225, 1.589, 18.724], [6.042, 2.572, 17.001], [2.957, 5.454, 20.251], [8.042, 4.356, 21.872], [8.044, 3.101, 23.454], [1.069, 9.992, 18.438], [9.794, 1.953, 23.879], [2.793, 7.201, 23.877], [4.544, 1.63, 22.064], [9.794, 7.204, 23.878], [0.58, 4.722, 17.605], [9.754, 0.524, 20.263], [9.929, 9.449, 15.868], [8.042, 9.606, 21.867], [6.364, 0.278, 20.247], [8.086, 9.714, 17.585], [8.113, 7.056, 17.6], [3.293, 8.322, 19.877], [8.044, 6.88, 22.063], [8.046, 0.766, 14.522], [2.249, 3.046, 19.585], [1.147, -0.03, 16.314], [6.788, 8.155, 19.653], [6.067, 2.949, 20.218], [0.92, 1.437, 19.39], [6.294, 0.515, 22.354], [3.67, 3.271, 16.133], [10.03, 6.78, 16.021], [9.793, 9.644, 23.82], [1.045, 8.351, 23.451], [4.544, 9.603, 21.87], [1.046, 1.633, 22.064], [8.105, 9.748, 19.586], [1.076, 4.838, 19.595], [4.545, 4.354, 21.869], [6.295, 1.951, 23.88], [6.295, 9.642, 23.826], [4.544, 8.349, 23.453], [5.983, 0.353, 13.051], [8.044, 1.632, 22.063], [2.794, 0.515, 22.355], [4.956, 7.205, 19.216], [1.044, 6.881, 22.062], [4.431, 10.265, 19.754], [9.793, 5.766, 22.355], [4.545, 3.1, 23.453], [1.261, 6.697, 16.65], [1.225, 6.936, 18.655], [8.315, 1.878, 18.323], [7.549, 1.015, 16.536], [8.449, 7.511, 13.923], [4.751, 4.763, 18.489], [3.229, 0.094, 16.401], [5.626, 0.308, 16.051], [0.472, 1.731, 17.38], [4.576, 4.924, 16.661], [10.421, 5.924, 9.901], [2.516, 2.134, 12.567], [9.531, 8.288, 19.791], [1.839, 8.394, 16.365], [1.622, 6.33, 14.512], [5.002, 6.968, 17.236], [1.624, 5.029, 10.282], [4.322, 8.056, 14.513], [3.043, 7.214, 13.291], [1.164, 3.69, 14.194], [4.442, 1.681, 16.823], [7.328, 9.308, 13.449], [8.58, 8.171, 16.181], [4.941, 9.206, 18.233]]}, "run_times": ["melt and quench of 2 cells with the learned potential PET-MAD, 64 runs (168 atoms): 4,223 to 6,777 s each on 4 vCPUs (AMD EPYC).", "r²SCAN relaxation, 127 runs (168 atoms): 143 to 1,041 s each on 16 vCPUs (AMD EPYC, Intel Xeon).", "HSE06 single point, 4 runs (168 atoms): 606 to 761 s each on 16 vCPUs (AMD EPYC, Intel Xeon)."]}